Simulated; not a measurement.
{"formula": "Sb2S3", "space_group": "C2/m", "property": "Seebeck coefficient against doping and temperature", "of": {"carriers": "electrons"}, "method": {"name": "Boltzmann equation at a constant relaxation time, on HSE06's bands with spin–orbit coupling, as our own script fitted them to its levels and r²SCAN's", "program": "The DFT code and BoltzTraP2 26.3.1", "known_error": "In our only tests with gaps over 1 eV in r²SCAN, on three oxides and TiCoSb, whose gaps reach 2.2 eV, it fell short of all 14 measured coefficients, typically by a third. Our checks add no k-points between the lines that a note describes, so a value can occasionally be off by several times what they show, above all where many bands cross near an edge, as in a supercell."}, "notes": ["Each mass is that of one parabolic band with as many electrons and the same conductivity or Seebeck coefficient.", "The values without an axis are for grains of all orientations side by side. In so low a symmetry the axes are the conductivity's principal ones, which are found anew at each doping and temperature.", "While one sign of carrier conducts, the coefficient depends on how the relaxation time changes with energy, and not on its length. The second set of values has scattering in proportion to the density of states, which in doped crystals missed measurements by more, nearly always falling short, and sometimes had the wrong sign.", "The highest power factor is sought among the dopings of 10¹⁷ to 10²¹ per cm³ that give the coefficient the carriers' own sign, and leave the Fermi level within 0.5 eV of the gap.", "Doping only moves the Fermi level in the static crystal's bands, which is crude at 10²¹ per cm³. Phonon drag and polarons are left out, and whether the crystal can be so doped or so heated isn't calculated.", "The remaining notes are on the crystal's structure and ground state.", "The gap in r²SCAN+rVV10 is typically 20 to 30% too narrow, by our tests."], "caution": "The crystal's structure or ground state is in some doubt; see the notes after the results.", "values": {"net_doping_per_cm3": [1e+18, 1e+19, 1e+20, 1e+21], "seebeck_coefficient_microvolt_per_K": {"300 K": [-482, -289, -124, -18], "600 K": [-578, -381, -192, -39], "900 K": [-626, -428, -234, -65]}, "seebeck_coefficient_with_scattering_by_density_of_states_microvolt_per_K": {"300 K": [-414, -225, -78, 4], "600 K": [-514, -318, -138, 0], "900 K": [-567, -370, -179, -13]}, "seebeck_coefficient_by_axis_microvolt_per_K": {"best conducting": {"300 K": [-496, -304, -140, -21], "600 K": [-599, -402, -211, -44], "900 K": [-644, -446, -250, -71]}, "second": {"300 K": [-465, -271, -105, -16], "600 K": [-556, -359, -174, -32], "900 K": [-609, -411, -219, -55]}, "third": {"300 K": [-483, -291, -118, -4], "600 K": [-564, -366, -170, -27], "900 K": [-601, -403, -206, -56]}}, "conductivity_over_relaxation_time_1e18_per_ohm_m_s": {"300 K": [0.058, 0.58, 5.8, 38], "600 K": [0.055, 0.55, 5.4, 35], "900 K": [0.049, 0.49, 4.7, 31]}, "conductivity_over_relaxation_time_by_axis_1e18_per_ohm_m_s": {"best conducting": {"300 K": [0.071, 0.72, 8.0, 73], "600 K": [0.079, 0.8, 8.2, 66], "900 K": [0.077, 0.77, 7.7, 58]}, "second": {"300 K": [0.068, 0.67, 5.9, 29], "600 K": [0.055, 0.54, 5.0, 27], "900 K": [0.044, 0.44, 4.1, 24]}, "third": {"300 K": [0.034, 0.34, 3.4, 12], "600 K": [0.031, 0.31, 2.9, 12], "900 K": [0.025, 0.25, 2.3, 11]}}, "undoped_seebeck_coefficient_microvolt_per_K": {"900 K": -430}, "undoped_seebeck_coefficient_with_scattering_by_density_of_states_microvolt_per_K": {"900 K": -814}, "undoped_seebeck_coefficient_by_axis_microvolt_per_K": {"best conducting": {"900 K": -484}, "second": {"900 K": -368}, "third": {"900 K": -380}}, "undoped_conductivity_over_relaxation_time_1e18_per_ohm_m_s": {"900 K": 0.00034}, "undoped_conductivity_over_relaxation_time_by_axis_1e18_per_ohm_m_s": {"best conducting": {"900 K": 0.00052}, "second": {"900 K": 0.00027}, "third": {"900 K": 0.00023}}, "undoped_carriers_of_each_sign_per_cm3": {"900 K": 4900000000000000.0}, "fermi_level_above_the_conduction_band_bottom_eV": {"300 K": [-0.07, -0.01, 0.08, 0.33], "600 K": [-0.21, -0.09, 0.05, 0.31], "900 K": [-0.38, -0.19, 0.0, 0.29]}, "conductivity_mass_in_electron_masses": {"300 K": [0.49, 0.49, 0.49, 0.74], "600 K": [0.51, 0.51, 0.53, 0.81], "900 K": [0.58, 0.58, 0.6, 0.91]}, "seebeck_mass_in_electron_masses": {"300 K": [0.91, 0.93, 1.0, 0.59], "600 K": [0.97, 0.97, 0.97, 0.65], "900 K": [0.93, 0.93, 0.92, 0.74]}, "highest_power_factor_over_relaxation_time_1e10_W_per_m_K2_s": {"300 K": 8.9, "600 K": 21, "900 K": 29}, "doping_at_that_power_factor_per_cm3": {"300 K": 1e+20, "600 K": 2e+20, "900 K": 2e+20}, "seebeck_coefficient_at_that_power_factor_microvolt_per_K": {"300 K": -122, "600 K": -157, "900 K": -172}, "gap_of_these_bands_eV": 1.69}, "structure": {"cell": {"a": 14.374, "b": 3.793, "c": 9.482, "beta": 97.82}, "sites": [["Sb", "4i", 0.0068, 0, 0.2928], ["Sb", "4i", 0.2461, 0, 0.6832], ["S", "4i", 0.1509, 0, 0.1715], ["S", "4i", 0.3533, 0, 0.5034], ["S", "4i", 0.4301, 0, 0.1468]], "relaxed_in": "r²SCAN+rVV10", "starting_structure": "a guess, made by putting other elements into another crystal's structure, and relaxing or resizing it with learned potentials"}, "ground_state": {"method": "r²SCAN+rVV10", "program": "dft", "energy_above_hull_meV_per_atom": 41, "magnetic_order": "none"}, "notes_on_the_results": {"notes": ["The bands are r²SCAN's, corrected by a fit to HSE06's own levels at 39 k-points. Near the edges the fit misses a point that is left out of it by about 7 meV, on average.", "The bands have a gap of 1.69 eV, against a gap of 1.34 eV in r²SCAN with spin–orbit coupling.", "Within 0.3 eV of their bottom, the conduction bands have minima at a point near k = (0.83, 0, −0.08) (2 valleys), at a point near k = (0.17, 0, 0.25) (2 valleys, 0.05 eV higher) and at the zone-boundary point k = (1, 0, 0) (one valley, 0.26 eV higher). Here k is in the reciprocal axes of the conventional cell. Valleys with a barrier of under 15 meV between them count as one. Where two bands cross, the interpolation can make the crossing look like a valley.", "The sums count the calculated bands' states within 1.2 eV of the band edges, with BoltzTraP2's limit on the Fermi function's argument (fd._FD_XMAX) set to 60. For the second set, our script finds the mean squared velocity at each energy in bins of 0.005 meV, on up to eight randomly shifted k-meshes.", "BoltzTraP2 interpolated the bands from 868 k-points that symmetry leaves distinct, and misses further points near the edges by about 1 meV. The crystal's lattice planes lie up to 9.4 Å apart, so each k-point near a band edge was put on a line of 12 across the zone, at right angles to those planes. As a check, the sums were repeated with lines of half as many, and with a Fourier series that is smoother from one line to the next, each time with other random shifts. That changes the given tables of Seebeck coefficients and conductivities by 3% or less, with a coefficient's size taken as at least 86 μV/K and at most 500.", "The undoped values hang on the gap, and the coefficient above all on the assumption that electrons and holes have the same relaxation time. At 900 K they hold only for a perfect crystal, since a real one's defects can outnumber so few carriers. At 300 and 600 K so few carriers cross the gap that they aren't given.", "The remaining notes are on the crystal's structure and ground state.", "Started from a learned potential's guess instead, DFT relaxes the crystal into another form, with space group C2/m and 24.91 Å³ per atom, which is 13 meV per atom lower.", "The crystal lies 41 meV per atom above another structure of this formula, one from the Materials Project in space group Pnma."]}, "run_times": {"this_property": ["r²SCAN single point, 2 runs (10 atoms): 8 s (40 k-points) and 14 s (144 k-points) on 4 vCPUs (AMD EPYC).", "r²SCAN single point with band energies (10 atoms, 40 k-points, bands at 98 k-points): 8 s on 16 vCPUs (AMD EPYC).", "r²SCAN single point with band energies, 3 runs (10 atoms, 40 k-points): from 8 s (bands at 10 k-points) to 13 s (bands at 65 k-points) on 4 vCPUs (AMD EPYC), summing to 34 s.", "r²SCAN+SOC single point with band energies, 11 runs (10 atoms, 40 k-points): from 9 s (bands at 9 k-points) to 1.7 min (bands at 114 k-points) on 16 vCPUs, summing to 8.8 min.", "Gaussian-process model of a hybrid's correction to the bands, 3 runs: 3 to 4 s each on 4 vCPUs (AMD EPYC), summing to 10 s.", "HSE06+SOC single point with band energies, 2 runs (10 atoms, 25 k-points, light settings): 2.4 min (bands at 12 k-points) and 4.2 min (bands at 18 k-points) on 16 vCPUs (AMD EPYC).", "BoltzTraP2, band interpolation and Boltzmann transport, 3 runs (10 atoms, 8 bands): from 15 s (694 irreducible k-points) to 19 s (868 irreducible k-points) on 4 vCPUs (AMD EPYC), summing to 50 s.", "BoltzTraP2, band interpolation and search for valleys (10 atoms, 8 bands, 416 irreducible k-points): 6 s on 4 vCPUs (AMD EPYC).", "Together these used 4.3 vCPU-hours."]}}